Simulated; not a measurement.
{"formula": "LaNiIn", "space_group": "Pnma", "property": "Bader charges", "method": {"name": "r²SCAN, with Bader's analysis of the density", "program": "our DFT code", "known_error": "In our tests on over 100 crystals, our DFT code's and VASP's mean charges of an element differed by 0.01 e in the median, and by about 0.3 e at most, in perchlorates, where our DFT code's match a calculation with all the electrons."}, "notes": ["A Bader charge is not an oxidation state: in a salt it's usually smaller, and in an alloy it also counts how the atoms share the space.", "Our own script averages the atoms' charges, and gives any maximum of the density on a bond between two like atoms of a non-metal or metalloid to those atoms.", "Electrons between the atoms, as in an electride, count as an atom's unless the density has a maximum there."], "caution": "The crystal's structure or ground state is in some doubt; see the notes after the results.", "structure": {"cell": {"a": 7.237, "b": 4.622, "c": 7.971}, "sites": [["La", "4c", 0.0519, 0.25, 0.1691], ["Ni", "4c", 0.2679, 0.25, 0.8845], ["In", "4c", 0.1371, 0.25, 0.5665]], "relaxed_in": "r²SCAN", "starting_structure": "a calculated one from the Alexandria database"}, "values": {"mean_charges_e": {"La": 1.26, "Ni": -0.92, "In": -0.35}, "mean_basin_volumes_Å3": {"La": 23.1, "Ni": 19.7, "In": 23.8}}, "ground_state": {"method": "r²SCAN", "program": "our DFT code", "energy_above_hull_meV_per_atom": 46, "magnetic_order": "none"}, "notes_on_the_results": {"notes": ["The remaining notes are on the crystal's structure and ground state.", "The crystal lies 46 meV per atom above another structure of this formula, one from OQMD in space group C2/m."]}, "run_times": {"this_property": ["Our DFT code, r²SCAN single point with Bader charges (12 atoms, 320 k-points): 92 s on 4 vCPUs (Intel Xeon)."]}}